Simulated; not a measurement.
{"film": "amorphous Ga₂O₃", "defect": "one added H", "method": "Plane-wave PAW DFT in VASP 6.6.1, with the potentials In_d, Ga_d_GW, Zn, O and H, at 450 eV, in a periodic amorphous cell of about 72 metal atoms, made self-consistent at the one k-point (¼, ¼, ¼). Each run begins with a rough one in PBEsol, which in a charged cell gives a BRMIX warning, as it starts from neutral atoms. Every run is a single point at a structure that r²SCAN relaxed in our DFT code, in a cell that a learned potential had quenched. A defect's structure is a minimum from a search about one site. It needn't be the lowest there, nor its charge the stable one. The cell has one defect for about 100 O, and a uniform background cancels any charge. Its O are matched to the perfect film's by the least movement, which also names any vacant site, and a distance from the defect is from the nearest of that site and its H. r²SCAN and LAK are meta-GGAs, and HSE06 is a screened hybrid. A shift is a core electron's binding energy, as XPS sees it, less its element's mean in the perfect cell. An initial-state shift has no hole, and is that of the depth of r²SCAN's 1s level, for the metals too. A shift with the hole comes from the cost in total energy of taking an electron from one atom's O 1s, In 3d, Ga 2p or Zn 2p shell and out of the cell, while the valence electrons relax, without spin, and the atoms and the other core electrons are held. That cost less the 1s level's depth is set against its mean over eight O, or two atoms of that metal, drawn at random from the perfect cell, and the difference is added to the initial-state shift. A defect's cell is aligned with the perfect one on the levels of the half of the atoms that lie furthest from the defect. The atoms described are any hydroxyl's O, the nearest metal to any H on metal and, where electrons are trapped, the nearby metal or pair of metals whose spheres gain most s electrons in r²SCAN. Beside an H, those must also match the metals that hold the electrons in our DFT code. If that leaves no O or no metal, the most changed one is added, which is that within 4 Å whose 1s level the defect moves most, up or down. In, Ga and Zn count as bonded to O within 2.65, 2.35 and 2.5 Å, and to H within 2.45, 2.2 and 2.25, and H to O within 1.3.", "film's_making": "The film is modelled by 8 cubic, periodic and stoichiometric cells of 180 atoms, with no surface and no hydrogen of their own. A learned potential cooled each from a melt, at 10 K/ps from 1,900 to 700 K, at no pressure. r²SCAN relaxed the cells to zero pressure, though a cube keeps a shear stress of about 1 GPa, and aged them: it put a vacancy (neutral, and +2) or a proton at each O, or a hydride beside each metal atom, relaxed, undid that and relaxed again, and kept any form that was over 0.04 eV lower with no O–O or metal–metal bond. A wider search can still find lower ones. A sputtered or ALD film isn't made so, and its structure may differ.", "known_errors": "An initial-state shift can have the wrong sign beside a defect: in our first 450 or so defects, r²SCAN's hole added 0.4 to 1.0 eV at a hydroxyl, and took 0.3 to 1.0 eV from a metal with trapped electrons, 0.2 ± 0.1 from a hydride's metal and 0.1 ± 0.2 from an O beside a vacancy. Beside a charged defect that was alone, with no free carriers, the shifts would be roughly 0.2 eV higher for each positive charge and lower for each negative one, which can be 100% of them, and that isn't added. The few drawn atoms leave the zero of the shifts with a hole unsure by about 0.04 eV, or 8% of a shift of 0.5 eV. In five defects' cells, a cutoff of 600 eV or four k-points moved r²SCAN's shifts by at most 0.01 eV, or 2% of their mean size. Between gases, such shifts were within about 5% of those of PySCF with all electrons, though each metal had only two or three gases. No larger cell was tried, and no second code has repeated a film.", "lab_check": "Against hydroxyls' measured O 1s shifts in eight crystalline hydroxides and oxyhydroxides, r²SCAN's were 14% (0.16 eV) off on average, mostly too small, which passes our bar of 25%. LAK's and HSE06's were 12% off. In amorphous InGaZnO₄, ZnGa₂O₄ and ZnAl₂O₄, seven separations of O 1s from a metal's line, less the same in that metal's own oxide, were 92% (0.23 eV) off in r²SCAN, which misses that bar, though the sources themselves scatter by 0.1 to 0.3 eV. The shifts of metal–metal bonds in GaSe and InSe had the right sign and were 33% too small, but are too few for a test. No shift at a vacancy or a hydride was checked.", "series": "XPS shifts: added H atoms in amorphous Ga₂O₃", "cell": {"name": "cell 7, site 179", "atoms_with_no_defect": "Ga72 O108", "side_Å": 12.8, "film's_density_g/cm³": 5.26}, "charge": "−1", "hydrogen_is": "H on metal", "atoms_within_4_Å_of_the_defect_or_described_below,_by_their_numbers_in_this_cell,_xyz_in_Å": "H 180: 0.00 0.00 0.00; Ga 48: 0.02 -0.17 1.56; Ga 54: -0.32 -1.20 -1.37; O 167: -1.85 1.26 0.43; O 110: 1.52 -1.28 -1.13; O 120: -1.06 0.22 -2.28; O 90: 1.66 -0.92 1.97; O 179: -0.95 -1.70 1.93; O 114: -1.80 -2.04 -0.67; Ga 43: -1.64 1.82 -1.42; O 138: 2.42 1.43 0.51; Ga 22: 2.56 0.35 -1.20; O 130: -0.15 1.46 2.50; Ga 25: -0.65 2.70 1.17; O 160: -0.35 2.94 -0.69; O 161: 1.49 1.51 -2.34; Ga 0: -1.82 -3.00 0.95; Ga 33: 0.12 1.12 -3.50; O 72: -0.02 -2.52 -2.72; Ga 27: 3.06 0.49 2.04; O 142: 3.72 -0.88 -0.07; Ga 40: 3.01 -2.60 -0.30", "about_this_form": ["This form came from a search for H on metal, which usually isn't the lowest at this charge: in r²SCAN a hydroxyl beside a metal–metal bond is often lower.", "The film doesn't go back once this defect is undone, so its changes include a lasting rearrangement."], "atoms": [{"line": "O 1s of atom 142", "is": "the most changed O within 4 Å", "neighbours_(and_how_many_O_each_metal_has)": "Ga at 1.81 Å (4 O), Ga at 1.87 Å (5 O), Ga at 2.03 Å (6 O)", "from_the_defect_Å": 3.82, "in_the_perfect_film": "Ga at 1.84 Å (4 O), Ga at 1.84 Å (4 O), Ga at 2.07 Å (6 O)", "moved_from_there_Å": 0.19, "initial-state_shift_in_r²SCAN_eV": 0.28, "of_which_the_change_from_the_perfect_film_eV": -0.21, "shift_with_the_hole_eV": {"r²SCAN": 0.24, "LAK": 0.23, "HSE06": 0.24}}, {"line": "Ga 2p of atom 48", "is": "the nearest metal to an H on metal", "neighbours": "O at 1.85, 1.85 and 1.89 Å; H at 1.57 Å; nearest metal Ga at 2.97 Å", "from_the_defect_Å": 1.57, "in_the_perfect_film": "O at 1.84, 1.86, 1.87 and 1.89 Å; nearest metal Ga at 2.99 Å", "moved_from_there_Å": 0.2, "initial-state_shift_in_r²SCAN_eV": 0.05, "of_which_the_change_from_the_perfect_film_eV": 0.06, "shift_with_the_hole_eV": {"r²SCAN": -0.11, "LAK": -0.13, "HSE06": -0.13}}], "other_atoms_within_4_Å": {"columns": "the atom (and its neighbours), its distance from the defect in Å, its initial-state shift in r²SCAN, and the change in that from the perfect film, in eV", "rows": ["Ga 54 (4 O and 1 H, was 4 O) 1.85 0.06 0.38", "O 167 (Ga3) 2.28 -0.75 -0.16", "O 110 (Ga4, was Ga3) 2.29 0.16 0.07", "O 120 (Ga3) 2.53 0.33 0.04", "O 90 (Ga3) 2.74 -0.49 0.18", "O 179 (Ga3) 2.74 0.11 -0.08", "O 114 (Ga3) 2.80 0.57 0.08", "Ga 43 (5 O) 2.83 0.21 0.10", "O 138 (Ga3) 2.85 0.20 0.09", "Ga 22 (6 O) 2.85 0.01 0.04", "O 130 (Ga3) 2.90 0.41 0.04", "Ga 25 (5 O) 3.01 0.07 0.05", "O 160 (Ga3) 3.04 -0.13 0.06", "O 161 (Ga3) 3.16 -0.46 0.16", "Ga 0 (4 O) 3.64 -0.06 -0.01", "Ga 33 (4 O) 3.68 -0.10 0.11", "O 72 (Ga3) 3.70 -0.33 -0.01", "Ga 27 (5 O) 3.71 -0.07 0.03", "Ga 40 (5 O, was 4 O) 3.98 0.02 -0.03"]}, "initial-state_shifts_in_r²SCAN_of_the_cell's_108_O": {"mean_change_from_the_perfect_film_of_the_12_within_4_Å_eV": 0.02, "greatest_eV": {"here": 0.86, "at_the_same_sites_in_the_perfect_film": 0.9}, "number_over_+0.8_eV": {"here": 2, "at_the_same_sites_in_the_perfect_film": 2}}, "rough_addition_to_the_shifts_beside_the_defect_if_it_were_alone,_with_no_background_or_free_carriers,_as_a_point_charge_in_the_film's_calculated_static_permittivity_eV": -0.24, "mean_seconds_for_one_hole_on_16_vCPUs,_with_the_last_two_starting_from_r²SCAN's_orbitals": {"the start in PBEsol": 288, "r²SCAN": 384, "LAK": 376, "HSE06": 2678}, "run_times": ["r²SCAN ground state, with core levels and field gradients, in VASP, 2 runs (180 to 181 atoms): 710 to 1,113 s each on 16 vCPUs (AMD EPYC).", "single points with a core hole in r²SCAN, then LAK, then HSE06, in VASP, 2 runs (181 atoms): 2,991 to 4,466 s each on 16 vCPUs (AMD EPYC).", "LAK ground state, with core levels and field gradients, in VASP (181 atoms): 598 s on 16 vCPUs (AMD EPYC).", "HSE06 ground state, with core levels and field gradients, in VASP (181 atoms): 2,236 s on 16 vCPUs (Intel Xeon)."]}